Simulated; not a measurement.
{"formula": "Sr2MnTiO6", "space_group": "Fm-3m", "property": "surface energy and band edges", "of": {"face": "(1 0 0)", "terminations": ["MnTiO4, with Sr2O2 at 1.93 Å beneath it as cut", "Sr2O2, with MnTiO4 at 1.93 Å beneath it as cut"]}, "method": {"name": "r²SCAN+U (U = 1.7 eV on Mn and 1.4 eV on Ti) on a slab, with HSE06 for the band edges that are marked so", "program": "dft"}, "notes": ["The cut breaks 27.0 Sr–O (2.72 Å), 3.4 Mn–O (1.90 Å) and 3.4 Ti–O (1.95 Å) bonds per nm², for the two new faces together.", "The slab's two sides differ, so its energy and stress are their means, and any pair of numbers is in the order of the terminations.", "With a U, the d or f electrons at a face may have several states, and no other was sought.", "The slab is bare and stoichiometric. A learned potential (PET-OMat) chose its cut and starting positions, from which r²SCAN+U relaxed it, with its middle held.", "The remaining notes are on the crystal's structure and ground state.", "In our tests on oxides, the gap in r²SCAN with a U missed measured ones by 0.5 eV on average, and was about as often too wide as too narrow.", "r²SCAN+U can choose the wrong magnetic order, or give one to a crystal that really has none."], "caution": "Some of these results are doubtful; see the notes after them.", "values": {"mean_surface_energy_J_per_m2": null, "ionisation_energy_eV": null, "electron_affinity_eV": null}, "structure": {"cell": {"a": 7.702}, "sites": [["Sr", "8c", 0.25, 0.25, 0.25], ["Mn", "4a", 0, 0, 0], ["Ti", "4b", 0.5, 0.5, 0.5], ["O", "24e", 0.2465, 0, 0]], "relaxed_in": "r²SCAN+U (U = 1.7 eV on Mn and 1.4 eV on Ti)", "starting_structure": "a calculated one from the Materials Project", "slab": {"atoms": 60, "thickness_A": 23.1, "surface_cell": {"a": 5.45, "b": 5.45, "gamma": 90.0}}}, "ground_state": {"method": "r²SCAN+U", "program": "dft", "energy_above_hull_meV_per_atom": 0, "magnetic_order": "antiferromagnetic"}, "notes_on_the_results": {"notes": ["The slab, or the cell that it's set against, may not have kept the crystal's state of spins and orbitals, since the slab has under a quarter of that cell's gap. So its figures are unreliable, and none is given as a value.", "The remaining notes are on the crystal's structure and ground state.", "In rougher runs, whose k-points may differ, another magnetic order lies only 1.3 meV per Mn above the one that is given, and has a gap in r²SCAN+U that is about 0.5 eV wider."], "on_the_method": {"known_error": "None applies, since it gives no value."}}, "run_times": {"this_property": ["The learned potential PET-OMat, first guess at the structure, which DFT may not use (20 atoms): 8 s on 4 vCPUs (Intel Xeon).", "The learned potential PET-OMat, screening and relaxations of candidate slabs, 5 runs: from 46 s (at most 96 atoms, 1 face) to 10 min (at most 200 atoms, 2 faces) on 16 vCPUs, summing to 16 min.", "r²SCAN+U single point, 12 runs (spin-polarised): from 10 s (20 atoms, 180 k-points) to 2.8 min (100 atoms, 12 k-points, cell with vacuum) on 16 vCPUs (AMD EPYC), summing to 12 min.", "r²SCAN+U single point, 4 runs (spin-polarised): from 15 s (20 atoms, 4×4×4 k-mesh) to 51 s (40 atoms, 9 k-points, cell with vacuum) on 4 vCPUs (AMD EPYC), summing to 1.8 min.", "r²SCAN+U relaxation in a fixed cell, 6 runs (spin-polarised, cell with vacuum): from 48 s (40 atoms, 9 k-points, 9 steps) to 3.5 min (100 atoms, 6 k-points, 9 steps) on 16 vCPUs (AMD EPYC), summing to 9.8 min.", "r²SCAN+U single point with band energies, 3 runs (spin-polarised, cell with vacuum): from 95 s (60 atoms, 36 k-points, bands at 17 k-points) to 4.9 min (100 atoms, 12 k-points, bands at 18 k-points) on 16 vCPUs (AMD EPYC), summing to 8.7 min.", "r²SCAN+U single point with band energies (20 atoms, 32 k-points, bands at 1 k-point, spin-polarised): 11 s on 4 vCPUs (AMD EPYC).", "HSE06 single point (20 atoms, 32 k-points, spin-polarised): 24 s on 16 vCPUs (AMD EPYC).", "HSE06 single point, 3 runs (spin-polarised, cell with vacuum): from 2.4 min (40 atoms, 6 k-points) to 4.1 min (60 atoms, 6 k-points) on 16 vCPUs (AMD EPYC), summing to 8.9 min.", "Together these used 15 vCPU-hours.", "These runs were for 3 cuts of its faces together."]}}